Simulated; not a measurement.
{"formula": "Ta2Ru3Pd3", "space_group": "Pmmm", "property": "plasma frequency and Fermi velocity", "method": {"name": "r²SCAN", "program": "The DFT code and BoltzTraP2 26.3.1", "known_error": "In our tests on 28 metals, its plasma frequencies missed the measured ones by 13% in the median and were mostly too high, most of all in the magnets Fe and FeSn, at 1.7 and 2.6 times the measured."}, "notes": ["BoltzTraP2 interpolated the bands from 760 irreducible k-points. The sums over the Fermi surface are at 300 K, without spin–orbit coupling. The plasma frequency is Drude's, unscreened. All electrons are taken to have one mean free path λ, which isn't calculated. Correlations that make electrons heavier are left out."], "values": {"plasma_frequency_eV": 4.87, "rms_fermi_velocity_1e5_m_per_s": 4.75, "resistivity_times_mean_free_path_1e-16_ohm_m2": 11.0, "lowest_plasma_frequency_eV": 3.83, "highest_plasma_frequency_eV": 5.61, "resistivity_times_mean_free_path_along_best_axis_1e-16_ohm_m2": 7.96, "resistivity_times_mean_free_path_along_worst_axis_1e-16_ohm_m2": 18.5}, "structure": {"cell": {"a": 3.894, "b": 3.997, "c": 7.589}, "sites": [["Ta", "2q", 0, 0, 0.2439], ["Ru", "1b", 0.5, 0, 0], ["Ru", "1d", 0.5, 0, 0.5], ["Ru", "1e", 0, 0.5, 0], ["Pd", "1g", 0, 0.5, 0.5], ["Pd", "2t", 0.5, 0.5, 0.2497]], "relaxed_in": "r²SCAN", "starting_structure": "a calculated one from the Materials Project"}, "ground_state": {"method": "r²SCAN", "program": "dft", "energy_above_hull_meV_per_atom": 52, "magnetic_order": "none"}, "notes_on_the_results": {"notes": ["The plasma frequency is 5.61 eV along b, 5.00 along a and 3.83 along c, with a root mean square of 4.87. On their own k-mesh, these sums have 0.59 states per eV and atom at the Fermi level.", "The resistivity times λ is 7.96 × 10⁻¹⁶ Ω m² along b, 10.6 along a and 18.5 along c, with a harmonic mean of 11.0."]}, "run_times": {"this_property": ["r²SCAN single point with band energies (8 atoms, 392 k-points, bands at 120 k-points): 40 s on 4 vCPUs (Intel Xeon).", "r²SCAN single point with band energies, 4 runs (8 atoms, 392 k-points): from 14 s (bands at 300 k-points) to 20 s (bands at 320 k-points) on 16 vCPUs (Intel Xeon), summing to 66 s.", "BoltzTraP2, band interpolation and Boltzmann transport, 3 runs (8 atoms, 8 bands): from 5 s (120 irreducible k-points) to 10 s (760 irreducible k-points) on 4 vCPUs (Intel Xeon), summing to 21 s.", "Together these used 22 vCPU-minutes."]}}